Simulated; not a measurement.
{"formula": "K2Nb3O5Cl7", "space_group": "C2/c", "property": "lattice thermal conductivity", "of": {"temperature_K": 300}, "method": {"name": "the phonons' Boltzmann equation with three-phonon, four-phonon and isotope scattering, and wave-like tunnelling between branches, on forces from r²SCAN", "program": "The DFT code, phono3py 4.13 and FourPhonon 1.3, with our own scripts for the force constants", "known_error": "In our tests near 300 K, some in PBEsol, crystals that were too anharmonic for this method or had imaginary modes came out at 0.3 to 4 times the measured value."}, "notes": ["The crystal is taken as perfectly ordered, and any mixing of its elements on one kind of site, as in a solid solution, would usually lower the conductivity, and greatly if their masses differ widely.", "An element's sites are numbered in the order in which the structure lists them.", "Wavevectors q are in the reciprocal axes of the conventional cell.", "The remaining notes are on the crystal's structure and ground state.", "The gap in r²SCAN is typically 20 to 30% too narrow, by our tests."], "caution": "Some of these results are doubtful; see the notes after them.", "values": {"conductivity_W_per_m_K": null}, "structure": {"cell": {"a": 16.934, "b": 8.829, "c": 11.14, "beta": 112.94}, "sites": [["K", "8f", 0.2004, 0.0387, 0.3569], ["Nb", "4e", 0, 0.4626, 0.25], ["Nb", "8f", 0.0029, 0.2124, 0.9741], ["O", "4a", 0, 0, 0], ["O", "8f", 0.0026, 0.286, 0.1229], ["O", "8f", 0.0018, 0.3989, 0.875], ["Cl", "4e", 0, 0.9124, 0.25], ["Cl", "8f", 0.1526, 0.2134, 0.6324], ["Cl", "8f", 0.1526, 0.4272, 0.3411], ["Cl", "8f", 0.1573, 0.207, 0.0491]], "relaxed_in": "r²SCAN", "starting_structure": "a calculated one from the Materials Project"}, "ground_state": {"method": "r²SCAN", "program": "dft", "energy_above_hull_meV_per_atom": 0, "magnetic_order": "none"}, "notes_on_the_results": {"notes": ["The conductivity isn't settled, since at 300 K the calculated widths of its phonons are on average 15.8% of their frequencies, counting none as over 100%, and we trust this perturbation theory only up to 8%. Without four-phonon scattering, whose calculated rates are unsure once they are so high, the mean width would be 9.8%. The fitted force constants give no imaginary phonon.", "The solution itself came to 0.67 W/(m K), as a mean over directions. That and the figures below may be far off, and count as no values. In our tests, crystals that were too anharmonic mostly came out at 0.4 to 0.9 times their measured conductivities, but CuI at 4 times. The force constants were fitted to the forces in 70 randomly displaced supercells, with Born charges found by perturbation theory with r²SCAN.", "By direction, the solution came to 0.50 W/(m K) along a, 0.76 along b and 0.81 along c, and its principal values are 0.44, 0.76 and 0.81. The lowest lies along the normal to b and c.", "The heat capacity is 1.59 MJ/(m³ K). In displacements as large as classical thermal motion's, the cubic forces are 17% of the harmonic ones. The strongest bonds set that figure, which says little of a loosely held atom. Over all the modes, most of which carry little heat, the phonons' widths are on average 15.8% of their frequencies, and would be 9.8% without four-phonon scattering. Four-phonon collisions make 18% of the scattering of those that carry the heat.", "Half of the heat is carried by phonons below 322 cm⁻¹, and nine tenths below 770, in a spectrum that reaches 953 and whose widest gap runs from 431 to 534. Half is carried by free paths of over 0.99 nm, in modes that hold 3.7% of the heat capacity. Half is carried by phonons that are faster than 2.5 km/s, and half by those that live longer than 0.40 ps. These medians follow whichever modes still carry the heat, so more scattering can raise them.", "By frequency, in steps of 100 cm⁻¹ from zero, the shares of the heat are 17, 15, 16, 21, 2, 3, 6, 15 and 5%. By branch, counted from the lowest at each wavevector, the first 6 carry 3, 2, 1, 3, 2 and 1%, and the other 96 together 89%.", "These are the 8 modes with the largest shares of the heat on this mesh of 150 wavevectors, each with its number of equivalent wavevectors, its frequency, speed and lifetime, and their joint share: branch 97 at q = (1/3, 1/5, 0), ×4, 744 cm⁻¹, 22 km/s, 0.27 ps, 3.1%; branch 4 at q = (1/3, 0, 0), ×2, 25 cm⁻¹, 3.2 km/s, 3.3 ps, 1.8%; branch 5 at q = (0, 0, 1/5), ×2, 31 cm⁻¹, 4.0 km/s, 1.3 ps, 1.0%; branch 1 at q = (0, 0, 1/5), ×2, 10 cm⁻¹, 2.1 km/s, 4.9 ps, 1.0%; branch 2 at q = (1/3, 0, −1/5), ×2, 18 cm⁻¹, 2.6 km/s, 2.5 ps, 0.8%; branch 97 at q = (1/3, 0, −1/5), ×2, 772 cm⁻¹, 16 km/s, 0.27 ps, 0.8%; branch 97 at q = (1/3, 1/5, 1/5), ×4, 758 cm⁻¹, 12 km/s, 0.22 ps, 0.7%; branch 97 at q = (2/3, 1/5, −1/5), ×4, 746 cm⁻¹, 8.7 km/s, 0.36 ps, 0.7%. The modes nearest Γ also stand for the longer waves that the mesh misses, so their shares, and those of the lowest frequencies, depend on the mesh. The four-phonon rates are sampled at random, so the lifetime and share of a mode that is scattered mostly that way can be far off.", "It would be 11% higher without four-phonon scattering, the same with one isotope of each element, and 1% lower by relaxation times, which treat every collision as resisting the flow. Tunnelling between modes gives 63% of it, or 0.42 W/(m K), which is left out of the shares of the heat above. In grains of 100 nm, whose walls scatter every phonon, it is 0.67 W/(m K), or 100% as much. That includes 0.42 W/(m K) of tunnelling, which was calculated again with the walls' scattering added to the modes' widths. Of the heat in those grains, tunnelling aside, half is carried below 323 cm⁻¹ and nine tenths below 770, and the lowest three branches carry 6%. With tunnelling, the conductivity within such a grain is 0.49 W/(m K) along a, 0.76 along b and 0.80 along c. Tunnelling isn't calculated again for the mean values without four-phonon scattering and with one isotope of each element, but is held at 0.42 W/(m K).", "By the fitted force constants, the lowest optical mode at Γ is 15 cm⁻¹, with 49% of its kinetic energy on K and 42% on Cl (17% on Cl2 and 10% on Cl1); and the lowest mode of the waves that double the cell, at q = (0, 0, 1/2), is 17 cm⁻¹, with 45% of its kinetic energy on K, 33% on Cl (13% on Cl2) and 18% on Nb (11% on Nb2). Under 40 cm⁻¹ the fit can be off by tens of cm⁻¹, and can hide a weak instability. A mode can be low because its atoms are heavy, so these shares needn't show which atom is held most loosely.", "At 300 K its phonons are strongly damped. Heat then also shifts their frequencies, which is left out, and can change the value by a third or more. The widths and the four-phonon share may be too high, and the conductivity too low, since the crystal has stiff bonds, with phonons up to 953 cm⁻¹, and where such bonds swing, as in a molecular ion, this method can overstate four-phonon scattering.", "In its harmonic spectrum, by frozen waves, a mode at Γ or on the zone's boundary is too soft, beside the calculation's noise, to be sure of its frequency or that it's real."]}, "run_times": {"this_property": ["Drawing of randomly displaced supercells: 3 s on 4 vCPUs (AMD EPYC).", "r²SCAN single point, 74 runs: from 9 s (136 atoms, 1 k-point) to 96 s (170 atoms, 4 k-points) on 16 vCPUs, summing to 30 min.", "r²SCAN DFPT permittivity and Born charges with their ground state (34 atoms, 3×3×3 k-mesh, further k-points of its own for the field's response): 6 s on one H100 GPU.", "phono3py and FourPhonon, phonon Boltzmann transport with three-phonon scattering and randomly sampled four-phonon processes, after a fit of force constants to given forces (34 atoms, 150 three-phonon q-points): 12 min on 16 vCPUs (Intel Xeon).", "Together these used 11 vCPU-hours and 6 s of an H100."]}}